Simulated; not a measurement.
{"formula": "Ti2Sb", "space_group": "P4/nmm", "property": "magnetic ground state among collinear orders", "method": {"name": "r²SCAN", "program": "dft", "known_error": "On metals with no moment on V to Ni or in an f shell in our tests, it told rightly whether a magnet has a net moment or is an antiferromagnet in 4 of 7, gave moments to 7 of 18 that have no magnetic order, and made weak magnets' moments several times too large. Its competing phases and elements may have used any of our builds. Put on one zero, their energies agreed within 0.13 meV per atom in nine of ten, but about one magnetic run in fifty ended in another state."}, "notes": ["The moments are spins alone, and a site's is that within a sphere whose radius is about 0.4 of its atom's shortest bond.", "A label such as Ti1 counts that element's sites, in the structure's order.", "The values with spin–orbit coupling rest on a further run, with no atom moved and the spins started along c. All the others leave it out."], "caution": "Some of these results are doubtful; see the notes after them.", "values": {"magnetic_order": "antiferromagnetic", "kind_of_order_is_decided_in_this_method": true, "net_moment_μB_per_formula_unit": 0.0, "site_moments_μB": {"Ti1": [0.14, -0.14], "Ti2": [0.88, -0.88]}, "with_spin_orbit": {"sizes_of_spin_moments_μB": {"Ti": {"from": 0.11, "to": 0.88}}}, "without_it_on_the_same_k_points": {"sizes_of_spin_moments_μB": {"Ti": {"from": 0.11, "to": 0.88}}}, "list_of_orders": [{"order": "the ground state's order (spins opposed in all of the Ti2–Ti2 pairs at 3.64 Å and none at 5.73 Å)", "energy_meV_per_magnetic_atom": -38}, {"order": "spins opposed in half of the Ti1–Ti1 pairs at 2.80 Å, half of the Ti2–Ti2 pairs at 3.64 Å and half at 5.73 Å", "energy_meV_per_magnetic_atom": -7.5}, {"order": "parallel spins (0.4 μB on Ti)", "energy_meV_per_magnetic_atom": 0}]}, "structure": {"origin_choice": 2, "cell": {"a": 3.956, "c": 7.328}, "sites": [["Ti", "2a", 0.75, 0.25, 0], ["Ti", "2c", 0.25, 0.25, 0.3413], ["Sb", "2c", 0.25, 0.25, 0.7231]], "relaxed_in": "r²SCAN", "starting_structure": "a calculated one from the Alexandria database"}, "ground_state": {"method": "r²SCAN", "program": "dft", "energy_above_hull_meV_per_atom": 17}, "notes_on_the_results": {"notes": ["By their coarse meshes of k-points, the list's energies can be several meV off.", "The crystal's relaxation began in space group C2/m with 6 atoms in the primitive cell, and ended within 0.03 Å of the higher symmetry of space group P4/nmm.", "The crystal lies 17 meV per atom above another structure of this formula, one from our own calculations in space group Cmce.", "Spins are opposed in all of the Ti2–Ti2 pairs at 3.64 Å and in none at 3.96 Å. The spins form (001) layers 2.3 to 5.0 Å apart, two up and two down. Only some starts reach its moments, and DFT often gives such a metal moments that the real one lacks, so this one's may not be real.", "This is the lowest state found from 19 collinear starts. The list's distances and energies, per magnetic atom, are from rougher runs with fewer k-points, on one structure close to the final one. With the full k-points, and relaxed only where that promised a gain, this state lies 14.2 meV per magnetic atom below parallel spins. The list leaves out further states, from +7.1 up. The atoms that count as magnetic here are half of the Ti."]}}